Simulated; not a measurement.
{"formula": "BaP3", "space_group": "C2/m", "property": "point defect", "of": {"defect": "Si on P's site", "site": ["P", "4i", 0.4079, 0, 0.0194]}, "method": {"name": "DD-RSH-CAM supercell at one k-point, with the atoms held where r²SCAN+rVV10 left them after a search in PBEsol, and corrected for its size", "program": "VASP 6.6.1, with our DFT code for the band gap and the permittivities, and pydefect 0.10.1 for the correction", "known_error": "Four deep acceptors' levels were 0.4 to 1.2 eV deeper than measured."}, "notes": ["VASP then ran DD-RSH-CAM on four of the defect's structures and on the perfect cell, with the atoms held. Those are the states that were stable in r²SCAN or might become so, and the hybrid hasn't tested any other charge. The valence-band top is the perfect cell's highest level, moved by r²SCAN's step from its k-point to the true top, and the gap of 1.2 eV is DD-RSH-CAM's by our DFT code. DD-RSH-CAM's share of exact exchange falls from 100% at short range to 11% at long range, which is the inverse of the crystal's electronic permittivity, and is half way between at 0.4 Å.", "Only the nearest neighbours are listed, so longer bonds may be left out."], "caution": "Some of these results are doubtful; see the notes after them.", "structure": {"cell": {"a": 11.673, "b": 7.664, "c": 4.764, "beta": 112.63}, "sites": [["Ba", "4i", 0.1729, 0, 0.3139], ["P", "4i", 0.4079, 0, 0.0194], ["P", "8j", 0.0839, 0.2669, 0.7095]], "relaxed_in": "r²SCAN+rVV10", "starting_structure": "a calculated one from the Materials Project"}, "values": {"host_band_gap_eV": 1.19, "stable_charges": [1, -1], "further_charges_may_be_stable": true, "transition_levels": [{"charges": "+1/-1", "above_valence_band_eV": 0.64, "below_conduction_band_eV": 0.56}]}, "ground_state": {"method": "r²SCAN+rVV10", "program": "our DFT code", "energy_above_hull_meV_per_atom": 0, "magnetic_order": "none"}, "notes_on_the_results": {"notes": ["Charges from +1 to −1 were calculated, in a supercell of 48 atoms whose images lie 9.5 Å apart. There, at one mean-value k-point, away from Γ, VASP relaxed nine defect structures with PBEsol, and then, with r²SCAN+rVV10, the best at each charge that the defect held. A relaxation stops, often at its first step in the second functional, once it is predicted to gain under 4 meV more in the first or 8 meV in the second, and that gain is counted. One that runs out of steps may have up to 50 meV left. The size correction (after Kumagai and Oba) uses a static permittivity of 12.2 to 15.1 by axis. Of two sites it is on the one that is lowest at a charge of −1, by 0.70 eV in PBEsol. Its other charges were started only there, and on another site its levels may differ.", "As the Fermi level rises through the gap, the defect's charge goes from +1 to −1. (+1/−1) lies 0.64 eV above the valence-band top and 0.56 eV below the conduction-band bottom. It takes more than one electron at once, but there the charge 0 lies 0.03 eV higher, so near that a negative U isn't shown.", "Counting from the valence-band top, the study from r²SCAN+rVV10's energies, in HSE06's gap of 1.2 eV, has (+1/0) at 0.52 eV; (0/−1) at 0.61 eV. That puts (+1/0) 0.65 eV and (0/−1) 0.56 eV below HSE06's conduction-band bottom.", "At a charge of −1, it has 3 P at 2.27 Å, where P had 3 P at 2.19 to 2.23 Å. At a charge of +1, it has 4 P at 2.17 to 2.33 Å, where P had 3 P at 2.19 to 2.23 Å, and lies 0.9 Å off the site.", "The remaining notes are on the crystal's structure and ground state.", "At its size, the gap in r²SCAN+rVV10 is typically 20 to 40% too narrow, by our tests, and can be under half the real one."]}, "run_times": {"this_property": ["Our DFT code, r²SCAN DFPT permittivity and Born charges with their ground state (8 atoms, 120 k-points, further k-points of its own for the field's response): 22 s on 16 vCPUs (AMD EPYC).", "Our DFT code, RPA@r²SCAN dielectric matrix at one q-point with its ground state (8 atoms, 3 k-points, 821 empty bands, 150 eV screening cutoff): 11 s on 16 vCPUs (AMD EPYC).", "Our DFT code, DD-RSH-CAM single point (8 atoms, 90 k-points): 61 s on 16 vCPUs (AMD EPYC).", "Our DFT code, DD-RSH-CAM's screened stand-in single point with band energies (8 atoms, 90 k-points, bands at 4 k-points): 1.7 min on 16 vCPUs (AMD EPYC).", "Our DFT code, r²SCAN single point, 2 runs (8 atoms): 3 s (45 k-points) and 5 s (192 k-points) on 4 vCPUs (AMD EPYC).", "Our DFT code, r²SCAN single point with band energies (8 atoms, 120 k-points, bands at 188 k-points): 5 s on 16 vCPUs (AMD EPYC).", "Our DFT code, r²SCAN single point with band energies, 4 runs (8 atoms): from 4 s (120 k-points, bands at 17 k-points) to 5 s (96 k-points, bands at 4 k-points) on 4 vCPUs (AMD EPYC), summing to 19 s.", "Our DFT code, HSE06 single point with band energies (8 atoms, 90 k-points, bands at 4 k-points): 1.9 min on 16 vCPUs (Intel Xeon).", "Our DFT code, r²SCAN DFPT Γ-point phonons, permittivity and Born charges with their ground state (8 atoms, 120 k-points, further k-points of its own for the field's response): 40 s on 16 vCPUs (Intel Xeon).", "pydefect, finite-size charge corrections, 31 runs: 1 to 3 s each on 4 vCPUs, summing to 66 s.", "Its runs, timed or not, include those on the perfect crystal, and the semilocal search for the defect's structures."]}}